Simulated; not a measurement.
{"formula": "CaCu2F11", "space_group": "I4/mcm", "property": "a calculation that gave no result", "of": {"calculation": "a fit to the energies of spin orders", "settings": {"transition": "Néel"}}, "method": {"name": "a fit to the energies of spin orders, for the crystal as relaxed in r²SCAN", "program": "The DFT code for the ground state"}, "notes": ["The remaining notes are on the crystal's structure and ground state.", "DFT overbinds the F₃⁻ ion. In our test of the free ion, F⁻ and F₂ bind by 1.03 eV in CCSD(T), but by 1.76 in r²SCAN and 1.24 in HSE06. So a crystal that holds it can seem more stable than it is, by about that difference for each ion. In our tests on three salts of Br₃⁻ and I₃⁻, which are measured from the solid halogens, r²SCAN and HSE06 differed by under 0.1 eV, against 0.6 to 0.7 for those of F₃⁻.", "r²SCAN can choose the wrong magnetic order, or give one to a crystal that really has none."], "caution": "Some of these results are doubtful; see the notes after them.", "structure": {"cell": {"a": 8.766, "c": 9.86}, "sites": [["Ca", "4a", 0, 0, 0.25], ["Cu", "8h", 0.2009, 0.7009, 0], ["F", "4d", 0, 0.5, 0], ["F", "8h", 0.3546, 0.8546, 0], ["F", "32m", 0.0939, 0.2072, 0.3744]], "relaxed_in": "r²SCAN", "starting_structure": "a calculated one from the Alexandria database"}, "ground_state": {"method": "r²SCAN", "program": "dft", "energy_above_hull_meV_per_atom": 132, "magnetic_order": "antiferromagnetic"}, "notes_on_the_results": {"notes": ["Those differ slightly, which adds to the error of any difference between the runs, and can by itself fail a check.", "The calculation in r²SCAN gave no ordering temperature. The couplings were to be fitted to the energies of collinear orders. 14 runs were made, in cells of up to 56 atoms, of which 4 are left out, for moments that changed their sizes or directions. The k-meshes have 30 to 75 points. That leaves too few to fix the couplings, so there are no values. Spins that turn over or change size with their order don't follow a Heisenberg model.", "The remaining notes are on the crystal's structure and ground state.", "Without a U, the gap in r²SCAN of a compound with moments on an open d shell can be several times too narrow."]}, "run_times": {"this_calculation": ["r²SCAN single point, 14 runs (spin-polarised): from 14 s (28 atoms, 75 k-points) to 42 s (56 atoms, 30 k-points) on 16 vCPUs (AMD EPYC), summing to 5.8 min.", "r²SCAN single point, 4 runs (spin-polarised): from 80 s (28 atoms, 75 k-points) to 3.4 min (56 atoms, 30 k-points) on 16 vCPUs (AMD EPYC), summing to 8.0 min.", "Together these used 3.7 vCPU-hours."]}}